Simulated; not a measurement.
{"formula": "AgMg2InTe4", "space_group": "I-42m", "property": "piezoelectric response", "method": {"name": "r²SCAN+rVV10, from the Berry phases and stresses of strained cells, the Born charges and the vibrations at Γ, at 0 K, with the response to a field in r²SCAN", "program": "dft", "known_error": "In our tests of r²SCAN on three crystals like wurtzite, d₃₃ was 2 to 20% from the measured one, and a soft crystal's coefficients, or those whose electrons' and atoms' parts largely cancel, can be much further off."}, "notes": ["The coefficients are the independent ones of one domain, in Voigt's notation, with x along a and y in the plane of a and b. e is for a held strain, and d for a free crystal.", "The values leave out spin–orbit coupling.", "The remaining notes are on the crystal's structure and ground state.", "r²SCAN+rVV10 puts Cu's and Ag's filled d levels too high, so such a compound's gap is typically 0.6 to 1.1 eV too narrow, and can close.", "With spin–orbit coupling a gap in r²SCAN+rVV10 is usually too narrow, so it needn't be nearer the real one than the gap without."], "caution": "Some of these results are doubtful; see the notes after them.", "values": {"largest_longitudinal_e_C_per_m2": 0.13, "largest_longitudinal_d_pC_per_N": 3.6, "largest_shear_d_pC_per_N": 6.6, "size_of_hydrostatic_d_pC_per_N": 0.0, "largest_longitudinal_g_mV_m_per_N": 44.9, "largest_thickness_coupling_k2_percent": 0.3, "largest_shear_thickness_coupling_k2_percent": 0.9, "largest_clamped_film_e31f_C_per_m2": 0.13, "largest_harvesting_figure_GPa": 0.2, "e_C_per_m2": {"e14": 0.11, "e36": 0.12}, "d_pC_per_N": {"d14": 6.0, "d36": 6.6}, "elastic_constants_GPa": {"C11": 52.0, "C12": 36.5, "C13": 35.9, "C33": 50.2, "C44": 18.3, "C66": 18.8}}, "structure": {"cell": {"a": 6.483, "c": 12.724}, "sites": [["Ag", "2a", 0, 0, 0], ["Mg", "4d", 0, 0.5, 0.25], ["In", "2b", 0, 0, 0.5], ["Te", "8i", 0.2496, 0.2496, 0.1259]], "relaxed_in": "r²SCAN+rVV10", "starting_structure": "a calculated one from the Alexandria database"}, "ground_state": {"method": "r²SCAN+rVV10", "program": "dft", "energy_above_hull_meV_per_atom": 9, "magnetic_order": "none"}, "notes_on_the_results": {"notes": ["The longitudinal e is largest in size along (x, y, z) = (0.58, 0.58, 0.58), at +0.13 C/m². Of that, −0.55 comes from the electrons with the atoms held, and +0.68 from the atoms' shifts.", "A plate's most nearly longitudinal thickness vibration has a coupling k² of up to 0.3%, with the plate's normal along (x, y, z) = (0.58, 0.58, 0.58). Along it, the static permittivity with the cell held is 8.9, and the stiffness against stretching is 66 GPa. A shear thickness vibration's k² is up to 0.9%, with the normal along (x, y, z) = (0.71, 0.00, 0.71). Its motion is along (x, y, z) = (0.00, 1.00, 0.00), with an e of 0.12 C/m² in size and a stiffness at zero field of 18.6 GPa. The static permittivity along that normal is 9.0.", "In a film that its substrate holds in the plane, the transverse coefficient e₃₁,f, which is the charge on its faces for a stretch in the plane, is up to 0.13 C/m² in size, with the film's normal along (x, y, z) = (0.57, 0.57, 0.59). With that normal, e₃₁,f is −0.13 C/m² for a stretch along (x, y, z) = (0.71, −0.71, 0.00), against −0.12 for one across that. Of the −0.13, +0.53 comes from the electrons with the atoms held, and −0.66 from the atoms' shifts. The harvesting figure e₃₁,f²/ε is up to 0.2 GPa, with the normal along (x, y, z) = (0.57, 0.57, 0.59), where the film's relative permittivity is 8.9.", "In size, the largest longitudinal d is 3.6 pC/N, along (x, y, z) = (0.58, 0.58, 0.58). The largest voltage coefficient g of a plate with electrodes on its faces, which is d over the free crystal's permittivity, both along its normal, is 44.9 mV m/N, along (x, y, z) = (0.58, 0.58, 0.57). The largest shear coefficient of any cut is 6.6 pC/N in size, with the field along c, and the shear in the plane normal to the field. The crystal isn't polar, so an equal pressure on all sides gives no polarisation.", "The electrons' and the atoms' parts largely cancel, so e and the figures that follow from it are rough."]}, "run_times": {"this_property": ["r²SCAN+rVV10 finite-difference Γ-point phonons with their ground state (8 atoms, 75 k-points): 2.7 min on 16 vCPUs (AMD EPYC).", "r²SCAN DFPT permittivity and Born charges with their ground state (8 atoms, 75 k-points, 144-point k-mesh for the field's response in a reduced basis): 4.6 min on 16 vCPUs (Intel Xeon).", "r²SCAN+rVV10 single point with Berry-phase polarisation, 5 runs (8 atoms, 5×5×5 k-mesh): 48 to 79 s each on 4 vCPUs (AMD EPYC), summing to 5.3 min.", "Together these used 2.3 vCPU-hours."]}}